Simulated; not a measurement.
{"formula": "La2Pt4Ga3Sb", "space_group": "P-4m2", "property": "optical response and colour of a metal", "method": {"name": "r²SCAN", "program": "dft", "known_error": "In our tests on 21 metals, its reflectance near 633 nm missed the measured one by 4 percentage points in the median, but by 19 to 28 in copper, TiN and AuAl₂, and in an earlier test by 38 in VN."}, "notes": ["The spectrum is that of independent particles, without local fields or spin–orbit coupling. The free electrons' damping isn't calculated, but taken as 0.1 eV. The transitions between bands are smeared by 0.1 eV, and their lifetimes, which would smooth peaks and dips, are left out.", "A reflectance is a flat surface's at normal incidence, and the colour is that of its mirror reflection in daylight. They and ε are means over polarisations. The film is free-standing and has that mean ε, and the sunlight is AM1.5G. The sphere is far smaller than the wavelength, and a value for a range is a mean over photon energy.", "r²SCAN misplaces the f levels of La, so the transitions from or to them are unreliable.", "The lowest plasmon is taken as the first energy at which ε₁ rises through zero with an ε₂ under 2, or under 5 if that zero is sharp. The strongest peak of energy loss can lie far higher. Over 8 eV ε₁ often grazes zero, so the plasmon can be many eV wide, and another zero could have counted. Its energy hasn't been tested against measurement."], "structure": {"cell": {"a": 4.467, "c": 10.202}, "sites": [["La", "2g", 0, 0.5, 0.2426], ["Pt", "1a", 0, 0, 0], ["Pt", "1b", 0.5, 0.5, 0], ["Pt", "2g", 0, 0.5, 0.636], ["Ga", "1c", 0.5, 0.5, 0.5], ["Ga", "2g", 0, 0.5, 0.88], ["Sb", "1d", 0, 0, 0.5]], "relaxed_in": "r²SCAN", "starting_structure": "a calculated one from the Alexandria database"}, "values": {"unscreened_plasma_energy_of_free_electrons_eV": 4.18, "least_unscreened_plasma_energy_over_polarisations_eV": 1.91, "polarisation_of_plasmon_and_onset": "across c", "lowest_plasmon_eV": 12.9, "interband_onset_eV": null, "reflectance_percent": {"450 nm": 42, "550 nm": 56, "633 nm": 55, "650 nm": 58}, "permittivity_at_633_nm": {"ε1": -4.5, "ε2": 13}, "interband_ε2": {"0.5 eV": 67, "0.75 eV": 58, "1 eV": 39, "1.25 eV": 26, "1.5 eV": 21, "2 eV": 13, "3 eV": 8.2, "5 eV": 8.4}, "plasmonic_quality_−ε1/ε2_at_633_nm": 0.34, "colour_CIELAB": {"L*": 78, "a*": -4, "b*": 10, "C*": 11}, "sunlight_absorbed_by_an_opaque_piece_percent": 40, "daylight_through_a_10_nm_film_percent": 32, "width_of_hyperbolic_range_eV": 0.0, "absorption_of_a_small_sphere_in_water_um2_per_um3": {"400 to 700 nm": 23, "700 to 1350 nm": 5.6}, "mean_interband_ε2_from_800_to_2500_nm": 40}, "ground_state": {"method": "r²SCAN", "program": "dft", "energy_above_hull_meV_per_atom": 33, "magnetic_order": "none"}, "notes_on_the_results": {"notes": ["The free electrons' plasma energy is 4.18 eV (4.9 across c and 1.9 along c). The plasmon is given for light polarised across c, where the crystal conducts best. That polarisation's ε₁ first rises through zero at 3.22 eV, but with an ε₂ of 7.6 that is too damped to count as a plasmon. The lowest zero that is sharp, or has little loss, is the plasmon at 12.90 eV.", "For light polarised across c, the ε₂ of the transitions between bands is already over 1 at 0.3 eV, the lowest energy that is looked at, so no onset is given. A clear window, in which it stays under 1 just above the plasmon, is looked for only where the plasmon lies under 5 eV.", "At 633 nm, depending on the polarisation, it reflects 52% across c and 61% along c, a contrast of 9 points.", "The absorption of a small sphere of it in water has no strong, clear peak between 0.5 and 5 eV, but rises to 56 μm² per μm³ by 5 eV. The sphere's plasmon needs ε₁ near −3.5 and a small ε₂.", "From 5.10 eV to 6.12 eV, ε₁ is negative for one polarisation and positive for another, and that is the widest of several such stretches. But to count as hyperbolic it has to be larger in size than ε₂ in both, and no such range is 0.05 eV wide. Within that stretch it comes nearest at 5.60 eV, where ε is 1.6 + 7.1i across c and −3.1 + 8.7i along c."]}, "run_times": {"this_property": ["r²SCAN single point with independent-particle optics (10 atoms, 294 k-points, 147-point k-mesh for the optics, 181 bands, k·p interpolation between the k-points): 1.8 min on 4 vCPUs (AMD EPYC)."]}}